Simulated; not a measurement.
{"material": "In(101) on TiO₂(001) (brookite structure)", "family": "metal films on oxides and halides", "design": {"metal": "In(101)", "substrate": "brookite-TiO2(001)"}, "interface": "In(101) on TiO₂(001) (brookite structure)", "metal_structure": "body-centred tetragonal", "model": "A clean film on a clean face, at 0 K. It is strained to a common cell with at least six of its atoms to a layer, and never to a smaller one or a multiple of that, even where the two lattices match, so it usually meets the face at many different sites. The work of adhesion is the work to part them, or twice the metal's surface energy if that is less. The contact angle follows from it by the Young–Dupré equation.", "method": "r²SCAN+rVV10 with PAW at 450 eV, in the DFT code. The learned potential PET-MAD searched for the face's reconstruction and the film's placing, and DFT relaxed the lowest that it found, with the ceramic's lower half held and the film's outer layers rigid. There is no dipole correction. Each material's crystal and surface energy, and an insulator's band edges, were calculated once beforehand, and aren't among this design's timed runs.", "check_against_measurements": {"summary": "The work of adhesion was compared with published wetting, mostly read at second hand (Harding 1970, Ogino 1973, Li 1992, Gladkikh 2015, and others). Nearly all is of liquid drops, whose works were divided by 0.78, the median ratio of the liquids' measured tensions to the calculated surface energies. On 46 pairs, changes were 0.73 J/m² off, against 0.84 for predicting none, but changes of substrate alone were no better than predicting none, and Fe, Co and Ni on silica came out about 1 J/m² too low. So the least change is supported only for a change of metal. A single contact angle, fitted to all pairs, does better, at 0.60. Pairs that reacted in the laboratory were left out, though some are allowed here, such as Ti on MgO. The angle was not scored, and the height and the barrier are unchecked. Three pairs that were found later, on Y₂O₃ and BaTiO₃, were missed by 0.4 to 0.6 J/m², and leave those figures nearly as they are. Only 16 of the listed crystals were compared, so the rest are unchecked, as are films of Sb, Bi and compounds.", "properties": {"work of adhesion": {"bar": "missed, with an error in a change of 0.73 J/m² where at most 0.45 was allowed, and 73% of signs right where 80% were needed", "least_change_taken_as_resolved": "0.8 J/m²"}}, "failed": {"a work of adhesion's change between two substrates": "an error in a change of 0.68 J/m², against a bar of 0.45 and 0.60 for predicting no change"}}, "known_limit": "The work to part is the strained film's, while the metal's surface energy is the unstrained one. The contact angle, the cap on the work of adhesion and any interface energy therefore mix the two, and may be biased where the strain changes the film's area by over 5%, as it does in this cell. The size of that bias wasn't calculated.", "warnings": ["A barrier below about 1 eV may be no barrier at all, since r²SCAN's Fermi level stops near its own conduction edge, which lies up to 0.8 eV below HSE06's.", "There is no Hubbard U, and no spin unless the metal is a magnet, so electrons that pass to the oxide's cations are poorly described."], "caution": "Some of these results are doubtful; see the notes after them.", "work_of_adhesion_J_per_m2": 0.56, "work_to_part_J_per_m2": 0.56, "work_to_part_before_sides_relax_J_per_m2": 0.83, "work_to_part_by_PET_MAD_J_per_m2": 0.36, "given_back_as_sides_relax_J_per_m2": {"film": 0.07, "ceramic": 0.2}, "contact_angle_degrees": 85, "metal_surface_energy_J_per_m2": 0.52, "ceramic_surface_energy_mean_of_both_faces_J_per_m2": 1.31, "first_layer_above_highest_ceramic_atom_angstrom": 2.15, "first_layer_to_nearest_ceramic_atom": {"In–O": {"least_angstrom": 2.27, "mean_angstrom": 2.81, "film_atoms": 9, "film_atoms_near_the_least": 5, "near_means_within_angstrom": 0.35}, "In–Ti": {"least_angstrom": 3.15, "mean_angstrom": 3.31, "film_atoms": 9, "film_atoms_near_the_least": 9, "near_means_within_angstrom": 0.35}}, "in_the_top_angstrom_of_a_cell_of_the_bare_face": "4 O and 2 Ti", "area_angstrom2": 93.9, "film_principal_strains": [0.0576, 0.0388], "angle_as_laid_between_film_shortest_in_plane_bond_and_face_shortest_repeat_degrees": 0.0, "k_mesh": [3, 3, 1], "electron_barrier_with_HSE06_edges_eV": 0.45, "ceramic_HSE06_gap_on_its_mesh_eV": 3.87, "barrier_range_over_the_middle_atoms_eV": 0.47, "barrier_definition": "The bulk's HSE06 conduction edge, lined up on the electrostatic potential at the slab's middle atoms, less the slab's r²SCAN+rVV10 Fermi level. The range is the span of those atoms' line-ups. That span is between single sites of a thin, relaxed slab, and isn't the mean's error. In 173 test designs the innermost atoms alone moved the mean by at most about 0.25 eV.", "bulk_HSE06_and_r2SCAN_edges_seconds_on_16_CPUs": 169, "crystals": ["TiO₂ is indexed in Pbca, with a = 5.121 Å, b = 9.170 Å, c = 5.443 Å, as DFT relaxed it. It started from the Crystallography Open Database's entry 9009087, which PET-MAD relaxed first."], "structure_relaxed_by_PET_MAD": {"cell_angstrom": [[-10.242, 0.0, 0.0], [-5.121, -9.17, 0.0], [0.0, 0.0, 31.317]], "elements": ["O", "O", "O", "O", "O", "O", "O", "O", "Ti", "Ti", "Ti", "Ti", "Ti", "Ti", "Ti", "Ti", "O", "O", "O", "O", "O", "O", "O", "O", "O", "O", "O", "O", "O", "O", "O", "O", "Ti", "Ti", "Ti", "Ti", "Ti", "Ti", "Ti", "Ti", "O", "O", "O", "O", "O", "O", "O", "O", "O", "O", "O", "O", "O", "O", "O", "O", "Ti", "Ti", "Ti", "Ti", "Ti", "Ti", "Ti", "Ti", "O", "O", "O", "O", "O", "O", "O", "O", "O", "O", "O", "O", "O", "O", "O", "O", "Ti", "Ti", "Ti", "Ti", "Ti", "Ti", "Ti", "Ti", "O", "O", "O", "O", "O", "O", "O", "O", "In", "In", "In", "In", "In", "In", "In", "In", "In", "In", "In", "In", "In", "In", "In", "In", "In", "In", "In", "In", "In", "In", "In", "In", "In", "In", "In", "In", "In", "In", "In", "In", "In", "In", "In", "In"], "positions_angstrom": [[-9.666, -4.512, 5.5], [-4.545, -4.512, 5.5], [-8.257, -9.097, 5.5], [-13.378, -9.097, 5.5], [-7.317, -2.49, 5.737], [-2.196, -2.49, 5.737], [-5.485, -7.075, 5.736], [-10.606, -7.075, 5.736], [-7.043, -7.952, 6.2], [-12.164, -7.952, 6.2], [-5.759, -3.367, 6.2], [-10.88, -3.367, 6.2], [-8.171, -1.288, 6.796], [-3.05, -1.288, 6.796], [-9.753, -5.872, 6.796], [-4.632, -5.872, 6.796], [-8.009, -6.652, 7.031], [-13.13, -6.652, 7.031], [-9.914, -2.067, 7.031], [-4.793, -2.067, 7.031], [-6.137, -4.672, 7.357], [-11.258, -4.672, 7.357], [-6.665, -0.088, 7.356], [-1.544, -0.088, 7.356], [-8.662, -4.652, 8.391], [-3.541, -4.652, 8.391], [-9.261, -0.067, 8.391], [-4.14, -0.067, 8.391], [-5.39, -6.737, 8.517], [-10.511, -6.737, 8.517], [-7.413, -2.152, 8.518], [-2.292, -2.152, 8.518], [-5.738, -1.16, 8.71], [-10.86, -1.16, 8.71], [-7.064, -5.745, 8.71], [-12.186, -5.745, 8.71], [-9.533, -7.987, 9.699], [-14.654, -7.987, 9.699], [-8.391, -3.402, 9.699], [-3.27, -3.402, 9.699], [-10.06, -2.471, 9.786], [-4.939, -2.471, 9.786], [-7.864, -7.056, 9.786], [-12.985, -7.056, 9.786], [-6.741, -4.494, 9.997], [-11.862, -4.494, 9.997], [-6.062, -9.079, 9.997], [-11.183, -9.079, 9.997], [-9.307, -4.502, 11.126], [-4.192, -4.504, 11.118], [-8.612, -9.085, 11.121], [-13.74, -9.083, 11.134], [-7.46, -2.459, 11.324], [-2.343, -2.461, 11.325], [-5.338, -7.049, 11.316], [-10.462, -7.054, 11.328], [-6.985, -7.985, 11.396], [-12.109, -7.991, 11.404], [-5.825, -3.424, 11.395], [-10.942, -3.407, 11.405], [-8.311, -1.176, 12.4], [-3.158, -1.154, 12.4], [-9.637, -5.753, 12.395], [-4.504, -5.761, 12.39], [-7.939, -6.736, 12.585], [-13.055, -6.728, 12.59], [-9.98, -2.147, 12.613], [-4.84, -2.166, 12.62], [-6.114, -4.69, 12.735], [-11.224, -4.668, 12.744], [-6.695, -0.09, 12.753], [-1.568, -0.084, 12.743], [-8.724, -4.707, 13.821], [-3.598, -4.661, 13.782], [-9.196, -0.095, 13.849], [-4.115, -0.064, 13.804], [-5.393, -6.689, 14.109], [-10.541, -6.67, 14.128], [-7.388, -2.102, 14.084], [-2.279, -2.068, 14.097], [-5.659, -1.247, 14.147], [-10.784, -1.234, 14.231], [-7.138, -5.865, 14.194], [-12.283, -5.836, 14.223], [-9.63, -7.95, 15.019], [-4.422, -7.934, 15.01], [-8.336, -3.375, 14.958], [-3.269, -3.333, 14.936], [-9.934, -2.472, 15.37], [-4.851, -2.477, 15.378], [-7.958, -7.15, 15.333], [-13.071, -7.048, 15.321], [-7.001, -4.556, 15.561], [-12.21, -4.48, 15.622], [-5.821, -9.095, 15.584], [-10.89, -9.177, 15.644], [-22.933, -13.675, 17.869], [-20.175, -15.102, 17.929], [-21.223, -10.719, 17.44], [-27.608, -13.952, 17.877], [-18.134, -10.824, 18.184], [-25.321, -15.934, 18.137], [-25.271, -11.613, 17.759], [-22.372, -17.216, 17.297], [-29.006, -17.968, 18.126], [-25.322, -13.293, 20.569], [-21.629, -13.163, 20.552], [-23.36, -10.407, 20.599], [-18.43, -13.04, 20.646], [-20.059, -9.998, 20.529], [-27.173, -16.446, 20.498], [-16.516, -9.956, 20.586], [-23.508, -16.166, 20.609], [-20.158, -16.242, 20.678], [-25.247, -15.062, 23.118], [-21.833, -15.062, 23.118], [-23.54, -12.006, 23.118], [-18.419, -15.062, 23.118], [-20.126, -12.006, 23.118], [-26.954, -18.119, 23.118], [-16.712, -12.006, 23.118], [-23.54, -18.119, 23.118], [-20.126, -18.119, 23.118], [-23.54, -13.846, 25.817], [-20.126, -13.846, 25.817], [-21.833, -10.789, 25.817], [-26.954, -13.846, 25.817], [-18.419, -10.789, 25.817], [-25.247, -16.902, 25.817], [-25.247, -10.789, 25.817], [-21.833, -16.902, 25.817], [-28.661, -16.902, 25.817]]}, "structure_relaxed_by_DFT": {"cell_angstrom": [[-10.242, 0.0, 0.0], [-5.121, -9.17, 0.0], [0.0, 0.0, 31.317]], "elements": ["O", "O", "O", "O", "O", "O", "O", "O", "Ti", "Ti", "Ti", "Ti", "Ti", "Ti", "Ti", "Ti", "O", "O", "O", "O", "O", "O", "O", "O", "O", "O", "O", "O", "O", "O", "O", "O", "Ti", "Ti", "Ti", "Ti", "Ti", "Ti", "Ti", "Ti", "O", "O", "O", "O", "O", "O", "O", "O", "O", "O", "O", "O", "O", "O", "O", "O", "Ti", "Ti", "Ti", "Ti", "Ti", "Ti", "Ti", "Ti", "O", "O", "O", "O", "O", "O", "O", "O", "O", "O", "O", "O", "O", "O", "O", "O", "Ti", "Ti", "Ti", "Ti", "Ti", "Ti", "Ti", "Ti", "O", "O", "O", "O", "O", "O", "O", "O", "In", "In", "In", "In", "In", "In", "In", "In", "In", "In", "In", "In", "In", "In", "In", "In", "In", "In", "In", "In", "In", "In", "In", "In", "In", "In", "In", "In", "In", "In", "In", "In", "In", "In", "In", "In"], "positions_angstrom": [[-9.666, -4.512, 5.5], [-4.545, -4.512, 5.5], [-8.257, -9.097, 5.5], [-13.378, -9.097, 5.5], [-7.317, -2.49, 5.737], [-2.196, -2.49, 5.737], [-5.485, -7.075, 5.736], [-10.606, -7.075, 5.736], [-7.043, -7.952, 6.2], [-12.164, -7.952, 6.2], [-5.759, -3.367, 6.2], [-10.88, -3.367, 6.2], [-8.171, -1.288, 6.796], [-3.05, -1.288, 6.796], [-9.753, -5.872, 6.796], [-4.632, -5.872, 6.796], [-8.009, -6.652, 7.031], [-13.13, -6.652, 7.031], [-9.914, -2.067, 7.031], [-4.793, -2.067, 7.031], [-6.137, -4.672, 7.357], [-11.258, -4.672, 7.357], [-6.665, -0.088, 7.356], [-1.544, -0.088, 7.356], [-8.662, -4.652, 8.391], [-3.541, -4.652, 8.391], [-9.261, -0.067, 8.391], [-4.14, -0.067, 8.391], [-5.39, -6.737, 8.517], [-10.511, -6.737, 8.517], [-7.413, -2.152, 8.518], [-2.292, -2.152, 8.518], [-5.738, -1.16, 8.71], [-10.86, -1.16, 8.71], [-7.064, -5.745, 8.71], [-12.186, -5.745, 8.71], [-9.533, -7.987, 9.699], [-14.654, -7.987, 9.699], [-8.391, -3.402, 9.699], [-3.27, -3.402, 9.699], [-10.06, -2.471, 9.786], [-4.939, -2.471, 9.786], [-7.864, -7.056, 9.786], [-12.985, -7.056, 9.786], [-6.741, -4.494, 9.997], [-11.862, -4.494, 9.997], [-6.062, -9.079, 9.997], [-11.183, -9.079, 9.997], [-9.3, -4.489, 11.108], [-4.184, -4.491, 11.107], [-8.616, -9.071, 11.109], [-13.745, -9.072, 11.117], [-7.469, -2.456, 11.309], [-2.349, -2.455, 11.317], [-5.326, -7.041, 11.31], [-10.454, -7.045, 11.309], [-6.973, -7.975, 11.422], [-12.104, -7.979, 11.422], [-5.823, -3.41, 11.419], [-10.951, -3.395, 11.427], [-8.334, -1.175, 12.403], [-3.195, -1.145, 12.41], [-9.596, -5.751, 12.392], [-4.468, -5.753, 12.408], [-7.923, -6.709, 12.52], [-13.04, -6.702, 12.532], [-9.993, -2.128, 12.555], [-4.858, -2.134, 12.53], [-6.106, -4.68, 12.732], [-11.217, -4.664, 12.733], [-6.699, -0.084, 12.736], [-1.568, -0.079, 12.737], [-8.728, -4.703, 13.821], [-3.59, -4.659, 13.807], [-9.187, -0.1, 13.848], [-4.102, -0.085, 13.816], [-5.356, -6.691, 14.09], [-10.514, -6.686, 14.079], [-7.413, -2.115, 14.057], [-2.298, -2.08, 14.094], [-5.694, -1.226, 14.138], [-10.813, -1.208, 14.219], [-7.081, -5.84, 14.187], [-12.231, -5.8, 14.208], [-9.636, -7.942, 15.037], [-4.391, -7.943, 15.038], [-8.326, -3.392, 14.984], [-3.257, -3.329, 14.995], [-9.933, -2.446, 15.321], [-4.89, -2.492, 15.278], [-7.949, -7.135, 15.249], [-13.047, -7.031, 15.265], [-6.938, -4.554, 15.508], [-12.102, -4.489, 15.564], [-5.863, -9.087, 15.544], [-10.959, -9.192, 15.585], [-23.194, -13.582, 17.933], [-20.351, -14.999, 17.714], [-21.308, -10.779, 17.37], [-27.707, -14.095, 17.779], [-18.212, -10.906, 17.962], [-25.36, -16.016, 17.97], [-25.437, -11.501, 17.673], [-22.435, -17.221, 17.218], [-29.103, -17.902, 18.04], [-25.374, -13.404, 20.35], [-21.453, -13.295, 20.349], [-23.283, -10.633, 20.328], [-18.362, -12.942, 20.454], [-20.039, -10.015, 20.35], [-27.199, -16.556, 20.321], [-16.506, -9.906, 20.353], [-23.496, -16.236, 20.401], [-20.129, -16.271, 20.469], [-25.212, -15.166, 22.905], [-21.798, -15.166, 22.905], [-23.505, -12.11, 22.905], [-18.384, -15.166, 22.905], [-20.091, -12.11, 22.905], [-26.919, -18.223, 22.905], [-16.677, -12.11, 22.905], [-23.505, -18.223, 22.905], [-20.091, -18.223, 22.905], [-23.505, -13.95, 25.604], [-20.091, -13.95, 25.604], [-21.798, -10.893, 25.604], [-26.919, -13.95, 25.604], [-18.384, -10.893, 25.604], [-25.212, -17.006, 25.604], [-25.212, -10.893, 25.604], [-21.798, -17.006, 25.604], [-28.626, -17.006, 25.604]]}, "notes_on_the_results": {"warnings": ["The first layer's atoms have moved sideways against one another by 0.7 Å in rms, so that layer has turned or rearranged under the rest of the film, and the results are for that structure. In PET-MAD this placing takes 0.36 J/m² to part, against a median of 0.35 for all 16."]}, "run_times": ["search of a film's placings with PET-MAD (132 atoms): 116 s on 16 vCPUs (AMD EPYC).", "r²SCAN+rVV10 relaxation of a slab, 5 runs (36 to 132 atoms): 35 to 376 s each on 16 vCPUs (AMD EPYC).", "r²SCAN+rVV10 levels of a slab (132 atoms): 117 s on 16 vCPUs (AMD EPYC)."]}